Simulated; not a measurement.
{"formula": "Na2Mn2O3", "space_group": "P4_32_12", "property": "magnetic ground state among collinear orders", "method": {"name": "r²SCAN+U (U = 1.7 eV on Mn)", "program": "dft", "known_error": "On oxides and halides with a U in our tests, it told rightly whether a magnet has a net moment or is an antiferromagnet in 158 of 184, missed measured ordered moments by 0.3 μB on average, and gave an order to 10 of 11 that really have none. Its competing phases and elements may have used any of our builds. Put on one zero, their energies agreed within 0.13 meV per atom in nine of ten, but about one magnetic run in fifty ended in another state."}, "notes": ["The moments are spins alone, and a site's is that within a sphere whose radius is about 0.4 of its atom's shortest bond.", "A label such as O2 counts that element's sites, in the structure's order.", "In our tests on oxides of divalent Mn or Ni, the gap in r²SCAN with a U was mostly too narrow, by up to 1.8 eV."], "caution": "Some of these results are doubtful; see the notes after them.", "values": {"magnetic_order": "antiferromagnetic", "kind_of_order_is_decided_in_this_method": true, "net_moment_μB_per_formula_unit": 0.0, "site_moments_μB": {"Mn": [3.89, -3.89], "O2": [0.05, -0.05]}, "list_of_orders": [{"order": "the ground state's order (spins opposed in all of the Mn–Mn pairs at 2.94 Å, all at 3.25 Å, all at 3.68 Å and none at 4.18 Å)", "energy_meV_per_magnetic_atom": -114}, {"order": "spins opposed in all of the Mn–Mn pairs at 2.94 Å, half at 3.25 Å, all at 3.68 Å and half at 4.18 Å", "energy_meV_per_magnetic_atom": -101}, {"order": "spins opposed in 3/4 of the Mn–Mn pairs at 2.94 Å, 3/4 at 3.25 Å, 3/4 at 3.68 Å and 1/4 at 4.18 Å", "energy_meV_per_magnetic_atom": -93}, {"order": "spins opposed in all of the Mn–Mn pairs at 2.94 Å, half at 3.25 Å, half at 3.68 Å and half at 4.18 Å", "energy_meV_per_magnetic_atom": -91}, {"order": "spins opposed in all of the Mn–Mn pairs at 2.94 Å, none at 3.25 Å, all at 3.68 Å and all at 4.18 Å", "energy_meV_per_magnetic_atom": -87}, {"order": "parallel spins", "energy_meV_per_magnetic_atom": 0}]}, "structure": {"cell": {"a": 6.384, "c": 9.256}, "sites": [["Na", "8b", 0.0208, 0.2373, 0.3637], ["Mn", "8b", 0.0402, 0.2582, 0.8862], ["O", "4a", 0.688, 0.688, 0], ["O", "8b", 0.0047, 0.2557, 0.1077]], "relaxed_in": "r²SCAN+U (U = 1.7 eV on Mn)", "starting_structure": "a measured one from the Crystallography Open Database"}, "ground_state": {"method": "r²SCAN+U", "program": "dft", "energy_above_hull_meV_per_atom": 0}, "notes_on_the_results": {"notes": ["By their coarse meshes of k-points, the list's energies can be several meV off.", "Learned potentials relaxed some other structures of this formula and put them higher, and DFT didn't calculate them, so one may still be lower.", "The lowest calculated mixture of competing phases rests on the fitted energy of Mn, with which that metal's compounds are usually off by 0.1 eV for each of its atoms, and seldom by over 0.3. Alloys and other metal-rich compounds of Mn are left out in r²SCAN+U, and one of them might lower the mixture.", "Spins are opposed in all of the Mn–Mn pairs at 2.88 Å and in all at 3.20 Å. The spins form alternating (001) layers, 2.3 Å apart. The pairs that O bridges at over 140° are Mn–O–Mn at 4.17 Å (171°), all parallel.", "This is the lowest state found from 32 collinear starts. The list's distances and energies, per Mn, are from rougher runs with fewer k-points, on the structure relaxed from parallel spins. With the two compared states relaxed and with the full k-points, this state lies 126 meV per Mn below parallel spins. The list leaves out further states, from −90 up."]}}